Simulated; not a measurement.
{"material": "amorphous SiO₂/largely crystalline HfO₂ with an oxide layer of 50% Dy and 50% Mg", "family": "dipole layers between amorphous silica and largely crystalline hafnia", "design": {"dopant": "Mg", "codopant": "Dy", "share": 50}, "added_cations_1e14_per_cm2": {"Dy": 3.63, "Mg": 3.63}, "method": "Learned potentials made this structure. NEP89 quenched the two films, and PET-MAD relaxed them, and then, with every mass set to 25 u, melted the middle of the stack at 5000 K, held it at 3200 K for 4.5 ps, cooled it to 1400 K in 9 ps and then to 100 K, and relaxed it. r²SCAN in our DFT code at 500 eV (PAW, Γ point, dipole correction) then relaxed it for up to 12 steps, towards 0.12 eV/Å. Atoms tagged 0 stayed where the potentials put them, and those tagged 2 moved as one body. The undoped stacks' and crystalline oxides' values were calculated beforehand in our DFT code, with the same PAW files. A threshold shift is the vacuum step of a blank, which is the same stack with a layer of HfO₂, less this stack's. The learned potential is poor for open 4f shells, so it melted Y in place of Dy, and only the DFT relaxation tells the two apart. There Dy is trivalent, with its 4f electrons held in the core, so their levels are left out of the gap.", "check_against_measurements": "This method missed its check: for six elements, differences between mean shifts were 0.32 V off, where 0.25 was allowed and predicting no change gives 0.44. That supports a large change's direction, and not its size. The other quantities are unchecked. Measured with Dy alone, in other stacks: about −0.25 V from a 1 nm cap, of which an unknown share reached the interface (Van Elshocht et al., Journal of Vacuum Science and Technology B 27, 209, 2009).", "limits": "There is no silicon channel, gate metal or fixed charge, and the layer was put at the interface by hand. The potentials have no explicit long-range electrostatics. PET-MAD's energies favour large dipoles more than r²SCAN's do, so it probably exaggerates differences between layers. The slab's free faces can set its gap. The melt's height is fixed by an assumed volume for each oxide, which the added thickness mostly repeats.", "note": "This is one small glass. Its step scatters from glass to glass by 0.6 to 1.2 V, depending on the layer, so only the mean of many is a prediction. A state's shares are as our DFT code divides it among the atoms, and another division would give other shares.", "caution": "Some of these results are doubtful; see the notes after them.", "zero_of_the_shifts": "The blank only adds HfO₂ to HfO₂, which should shift nothing, yet its vacuum step lies 0.26 ± 0.05 V from that of the stack with no layer, for an unknown cause. So the zero of these shifts is unsure by about that much, and those from the blank were mostly more negative than the measured ones.", "threshold_shift_of_all_cells_V": {"mean": -0.388, "standard_error": 0.078, "cells": 128, "mean_from_the_stack_with_no_layer": -0.124}, "r2SCAN": {"vacuum_step_hafnia_less_silica_eV": -1.388, "slab_gap_eV": 4.341, "highest_filled_state_shares": {"O": 0.95, "Si": 0.0, "Hf": 0.04, "Mg": 0.01, "Dy": 0.0}, "lowest_empty_state_shares": {"O": 0.39, "Si": 0.0, "Hf": 0.6, "Mg": 0.0, "Dy": 0.0}, "threshold_shift_V": -0.001, "largest_force_left_eV_per_angstrom": 0.09, "dopants": {"Dy": {"effective_coordination_number": 4.63, "oxygen_bond_angstrom": 2.196, "share_of_its_oxygens_on_Si": 0.44, "share_of_its_oxygens_on_Hf": 0.67}, "Mg": {"effective_coordination_number": 4.08, "oxygen_bond_angstrom": 1.988, "share_of_its_oxygens_on_Si": 0.6, "share_of_its_oxygens_on_Hf": 0.6}}, "Si_O_Si_bridges": 38, "oxygens_on_one_Si": 20, "O_O_bonds": 0}, "structure_from_the_learned_potentials": {"cell_angstrom": [10.5, 10.5, 28.0], "elements": "O O O Si O O Si Si O O O O O O Si O O Si Si O O O Si O O Si Si Si Si O O O Si Si O O O O O O O O O Si O Si O O O O O O Si Si Si O Si O Si O Si O O Si O Si Si O O O O O O O Hf O O O Hf O O O Hf O O O O Hf Hf Hf O Hf Hf Hf O Hf Hf O Hf O Hf Hf O O O Hf Hf O O O O O Hf O O O Hf O O O Hf Hf O Hf O Hf Hf O O O O O O O O O Hf O O O O O O O Mg O O O Mg O Mg O Dy Dy O Mg O O Dy O Dy O", "tags": "001010111011001110000110000011110101011110001100110011000111111100001100212122211211121222112121112111212212211112122212222121111112221122221212111111111111111111", "positions_angstrom": [[1.993, 1.491, 8.604], [4.124, 2.274, 7.207], [2.939, 5.02, 11.273], [9.264, 4.665, 5.683], [8.166, 0.483, 10.252], [5.684, 2.677, 5.176], [6.161, 9.416, 8.352], [4.254, 4.611, 10.428], [8.786, 2.877, 9.236], [8.797, 4.752, 7.238], [1.071, 0.023, 15.056], [0.622, 8.272, 9.809], [2.145, 7.383, 7.667], [10.11, 0.345, 8.36], [6.344, 6.432, 9.36], [9.686, 1.835, 14.814], [4.801, 5.995, 9.752], [0.971, 0.713, 7.597], [4.201, 2.12, 5.602], [4.209, 0.537, 5.239], [8.827, 8.846, 5.693], [7.487, 2.878, 13.055], [9.404, 1.348, 9.584], [0.707, 1.694, 6.314], [6.186, 9.282, 5.672], [2.077, 8.446, 6.435], [9.853, 7.606, 6.002], [4.667, 9.713, 6.06], [6.016, 2.849, 12.362], [6.802, 1.013, 15.513], [6.664, 3.348, 16.624], [6.208, 7.768, 8.33], [0.854, 7.152, 8.632], [9.528, 8.482, 13.773], [7.365, 2.613, 7.307], [6.87, 4.958, 8.796], [4.688, 10.034, 7.649], [5.882, 9.847, 9.939], [6.767, 9.713, 12.345], [2.534, 3.215, 15.541], [3.846, 10.482, 13.74], [10.065, 7.369, 7.629], [2.804, 2.816, 5.028], [7.881, 3.848, 8.224], [5.473, 4.016, 11.347], [1.389, 5.445, 11.089], [1.689, 9.894, 7.039], [1.978, 3.761, 7.305], [10.403, 1.542, 10.795], [7.241, 6.905, 10.563], [3.549, 8.567, 5.759], [7.71, 10.076, 7.696], [6.821, 0.189, 11.024], [0.935, 8.384, 11.386], [2.926, 2.761, 8.174], [8.186, 3.61, 5.01], [1.425, 3.113, 5.92], [1.08, 5.412, 15.622], [2.585, 4.789, 15.555], [1.308, 6.868, 12.0], [5.761, 8.477, 17.258], [3.687, 3.494, 9.391], [9.251, 3.366, 17.121], [10.013, 0.356, 15.365], [9.304, 6.249, 5.266], [7.235, 2.443, 5.684], [7.643, 9.903, 6.085], [7.726, 0.898, 5.394], [0.349, 4.504, 11.787], [1.052, 5.798, 9.517], [0.268, 4.088, 5.35], [0.856, 7.983, 5.451], [8.341, 4.921, 22.938], [7.218, 8.34, 17.981], [1.797, 3.168, 22.562], [3.515, 5.535, 16.676], [8.338, 1.422, 22.933], [0.325, 10.169, 21.176], [9.712, 8.418, 21.463], [1.529, 4.025, 18.218], [5.773, 8.549, 15.6], [0.323, 3.17, 21.174], [2.843, 9.78, 15.464], [5.911, 1.461, 11.453], [4.156, 4.961, 19.278], [3.048, 10.176, 20.978], [3.801, 0.921, 16.095], [1.797, 10.169, 22.564], [1.798, 6.668, 22.557], [7.048, 6.669, 22.565], [10.101, 8.742, 12.276], [2.937, 2.881, 18.879], [4.463, 8.421, 21.46], [3.278, 10.257, 18.848], [3.092, 8.421, 22.93], [5.588, 1.496, 17.037], [5.45, 4.868, 17.344], [4.404, 3.125, 17.487], [7.044, 3.168, 22.562], [9.021, 9.94, 14.359], [8.217, 3.105, 18.806], [0.053, 4.898, 17.373], [0.648, 1.42, 22.99], [9.658, 10.286, 16.844], [3.092, 4.918, 22.928], [9.711, 1.419, 21.462], [4.678, 6.819, 14.659], [5.9, 8.423, 22.99], [5.573, 3.168, 21.172], [1.936, 1.193, 18.69], [9.448, 1.599, 19.385], [8.851, 4.622, 14.701], [3.319, 1.988, 14.176], [3.05, 6.671, 20.974], [2.987, 7.942, 14.735], [5.576, 6.671, 21.175], [4.459, 1.418, 21.462], [0.65, 4.922, 22.988], [6.154, 5.776, 15.581], [8.299, 10.169, 20.979], [7.046, 10.169, 22.562], [9.709, 4.92, 21.463], [8.342, 8.419, 22.936], [8.01, 2.985, 15.125], [0.65, 8.416, 22.988], [3.173, 6.643, 18.734], [8.238, 6.674, 18.868], [4.418, 1.362, 19.352], [1.271, 6.645, 18.176], [4.988, 7.104, 17.656], [3.835, 8.387, 19.466], [8.298, 6.669, 20.98], [0.326, 6.668, 21.168], [5.899, 4.919, 22.987], [7.018, 1.502, 18.489], [9.492, 4.998, 19.265], [4.462, 4.919, 21.458], [5.897, 1.418, 22.988], [3.044, 3.165, 20.975], [3.09, 1.421, 22.938], [3.21, 5.434, 14.175], [8.295, 3.173, 20.978], [2.316, 9.144, 17.325], [5.578, 10.17, 21.169], [6.913, 9.888, 14.452], [9.16, 6.543, 17.04], [8.145, 7.626, 13.819], [4.963, 2.833, 13.581], [8.1, 6.243, 15.276], [0.084, 7.858, 14.81], [1.521, 6.696, 14.056], [1.908, 2.13, 12.94], [8.402, 10.31, 18.738], [10.42, 2.626, 12.584], [6.968, 5.076, 18.677], [7.03, 7.654, 12.222], [5.179, 7.508, 12.909], [2.219, 9.27, 11.638], [0.244, 8.252, 17.194], [5.145, 9.914, 17.723], [4.245, 9.337, 12.028], [9.542, 8.339, 19.219]]}, "structure_after_r2SCAN": {"cell_angstrom": [10.5, 10.5, 28.0], "elements": "O O O Si O O Si Si O O O O O O Si O O Si Si O O O Si O O Si Si Si Si O O O Si Si O O O O O O O O O Si O Si O O O O O O Si Si Si O Si O Si O Si O O Si O Si Si O O O O O O O Hf O O O Hf O O O Hf O O O O Hf Hf Hf O Hf Hf Hf O Hf Hf O Hf O Hf Hf O O O Hf Hf O O O O O Hf O O O Hf O O O Hf Hf O Hf O Hf Hf O O O O O O O O O Hf O O O O O O O Mg O O O Mg O Mg O Dy Dy O Mg O O Dy O Dy O", "tags": "001010111011001110000110000011110101011110001100110011000111111100001100212122211211121222112121112111212212211112122212222121111112221122221212111111111111111111", "positions_angstrom": [[1.993, 1.491, 8.604], [4.124, 2.274, 7.207], [2.959, 5.11, 11.222], [9.264, 4.665, 5.683], [8.208, 0.547, 10.22], [5.684, 2.677, 5.176], [6.175, 9.434, 8.33], [4.247, 4.67, 10.359], [8.81, 2.91, 9.224], [8.797, 4.752, 7.238], [1.118, 0.256, 14.798], [0.664, 8.352, 9.715], [2.145, 7.383, 7.667], [10.11, 0.345, 8.36], [6.335, 6.446, 9.304], [9.744, 2.045, 14.621], [4.775, 6.026, 9.627], [0.971, 0.713, 7.597], [4.201, 2.12, 5.602], [4.209, 0.537, 5.239], [8.827, 8.846, 5.693], [7.571, 2.973, 12.88], [9.446, 1.39, 9.557], [0.707, 1.694, 6.314], [6.186, 9.282, 5.672], [2.077, 8.446, 6.435], [9.853, 7.606, 6.002], [4.667, 9.713, 6.06], [6.082, 2.964, 12.252], [6.879, 1.223, 15.395], [6.786, 3.569, 16.539], [6.212, 7.796, 8.293], [0.854, 7.152, 8.632], [9.554, 8.674, 13.608], [7.365, 2.613, 7.307], [6.862, 4.963, 8.764], [4.688, 10.034, 7.649], [5.916, 9.913, 9.903], [6.812, 9.86, 12.28], [2.54, 3.407, 15.365], [3.906, 10.694, 13.579], [10.065, 7.369, 7.629], [2.804, 2.816, 5.028], [7.881, 3.848, 8.224], [5.494, 4.12, 11.261], [1.42, 5.566, 11.084], [1.689, 9.894, 7.039], [1.978, 3.761, 7.305], [10.475, 1.607, 10.733], [7.22, 6.914, 10.514], [3.549, 8.567, 5.759], [7.71, 10.076, 7.696], [6.847, 0.307, 10.958], [0.976, 8.539, 11.272], [2.926, 2.761, 8.174], [8.186, 3.61, 5.01], [1.425, 3.113, 5.92], [1.119, 5.612, 15.403], [2.622, 4.981, 15.351], [1.388, 7.042, 11.895], [5.824, 8.707, 17.004], [3.677, 3.497, 9.391], [9.338, 3.55, 16.882], [10.065, 0.561, 15.148], [9.304, 6.249, 5.266], [7.235, 2.443, 5.684], [7.643, 9.903, 6.085], [7.726, 0.898, 5.394], [0.366, 4.704, 11.857], [1.029, 5.815, 9.514], [0.268, 4.088, 5.35], [0.856, 7.983, 5.451], [8.393, 5.171, 22.662], [7.279, 8.542, 17.716], [1.849, 3.418, 22.286], [3.544, 5.748, 16.462], [8.391, 1.672, 22.658], [0.377, 10.419, 20.901], [9.764, 8.668, 21.187], [1.578, 4.288, 18.007], [5.832, 8.773, 15.355], [0.375, 3.42, 20.899], [2.862, 9.986, 15.252], [5.908, 1.572, 11.35], [4.216, 5.214, 19.016], [3.1, 10.426, 20.703], [3.823, 1.095, 15.966], [1.85, 10.419, 22.288], [1.85, 6.918, 22.282], [7.1, 6.919, 22.29], [10.119, 8.899, 12.108], [2.974, 3.122, 18.613], [4.516, 8.671, 21.184], [3.33, 10.495, 18.573], [3.144, 8.671, 22.654], [5.63, 1.731, 16.894], [5.498, 5.104, 17.135], [4.447, 3.372, 17.21], [7.096, 3.418, 22.287], [9.058, 10.145, 14.165], [8.246, 3.341, 18.54], [0.09, 5.114, 17.137], [0.701, 1.67, 22.714], [9.726, 10.516, 16.629], [3.144, 5.168, 22.652], [9.763, 1.669, 21.187], [4.697, 7.021, 14.475], [5.952, 8.673, 22.715], [5.626, 3.418, 20.896], [1.987, 1.438, 18.46], [9.494, 1.842, 19.111], [8.859, 4.813, 14.503], [3.39, 2.192, 14.033], [3.102, 6.921, 20.698], [3.014, 8.129, 14.603], [5.628, 6.921, 20.9], [4.511, 1.668, 21.187], [0.703, 5.172, 22.712], [6.182, 5.952, 15.347], [8.351, 10.419, 20.703], [7.099, 10.419, 22.286], [9.762, 5.17, 21.187], [8.394, 8.669, 22.66], [8.064, 3.177, 14.967], [0.703, 8.666, 22.713], [3.211, 6.89, 18.471], [8.291, 6.912, 18.618], [4.479, 1.608, 19.053], [1.311, 6.874, 17.942], [5.015, 7.348, 17.36], [3.906, 8.63, 19.196], [8.35, 6.919, 20.704], [0.378, 6.918, 20.893], [5.952, 5.169, 22.711], [7.048, 1.721, 18.342], [9.538, 5.226, 19.005], [4.515, 5.169, 21.182], [5.95, 1.668, 22.713], [3.097, 3.415, 20.699], [3.142, 1.671, 22.662], [3.259, 5.617, 13.977], [8.348, 3.423, 20.702], [2.342, 9.364, 17.11], [5.63, 10.42, 20.894], [6.945, 10.135, 14.292], [9.213, 6.754, 16.793], [8.196, 7.797, 13.66], [5.094, 2.982, 13.531], [8.12, 6.425, 15.078], [0.141, 8.095, 14.638], [1.556, 6.902, 13.912], [2.077, 2.36, 12.707], [8.444, 10.551, 18.478], [10.534, 2.746, 12.484], [7.004, 5.354, 18.464], [7.035, 7.808, 12.1], [5.155, 7.715, 12.717], [2.227, 9.462, 11.529], [0.276, 8.471, 16.979], [5.244, 10.137, 17.51], [4.266, 9.554, 11.856], [9.594, 8.58, 18.964]]}, "notes_on_the_results": {"known_limit": "Where our DFT code holds a lanthanide's 4f shell in the core, it uses pslibrary's PAW files with an added f projector. That projector was set by agreement with VASP, so a repeat in VASP isn't wholly independent. "}, "run_times": ["melt and quench of 2 cells with the learned potential PET-MAD, 64 runs (162 atoms): 2,444 to 7,464 s each on 4 vCPUs (AMD EPYC, Intel Xeon).", "r²SCAN relaxation in our DFT code, 128 runs (162 atoms): 111 to 1,557 s each on 16 vCPUs (AMD EPYC, Intel Xeon).", "HSE06 single point in our DFT code, 4 runs (162 atoms): 434 to 1,188 s each on 16 vCPUs (AMD EPYC, Intel Xeon)."]}